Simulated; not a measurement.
{"formula": "AlAsO4", "space_group": "P3_121", "property": "point defect", "of": {"defect": "interstitial As"}, "method": {"name": "r²SCAN supercell at one k-point, searched from several starting structures in PBEsol, corrected for its size, and set against HSE06's band edges", "program": "VASP 6.6.1, with our DFT code for the band edges and the permittivity, and pydefect 0.10.1 for the correction", "known_error": "This sort of defect wasn't checked systematically, but donors' levels deeper than 0.1 eV were 0.4 eV from measured ones on average, and anion vacancies' 0.6 eV; formation energies were 0.5 eV off for Schottky and Frenkel pairs, nearly all in halides, and a like calculation of neutral oxygen vacancies was 0.8 eV off."}, "notes": ["Charges from +3 to −3 were calculated, in a supercell of 72 atoms whose images lie 10.1 Å apart. There, at one k-point, VASP relaxed 23 defect structures with PBEsol, and then, with r²SCAN, the best at each charge that the defect held. A relaxation stops, often at its first step in the second functional, once it is predicted to gain under 4 meV more in the first or 8 meV in the second, and that gain is counted. One that runs out of steps may have up to 50 meV left. The size correction (after Kumagai and Oba) uses a static permittivity of 4.9 to 5.0 by axis.", "Each charge's spin was chosen in PBEsol, at a k-point that splits degenerate levels, so a higher one may be the true one. Only a few of its possible places were calculated, so a lower one may have been missed. Only the nearest neighbours are listed, so longer bonds may be left out.", "The remaining notes are on the crystal's structure and ground state.", "The gap in r²SCAN is typically 20 to 30% too narrow, by our tests."], "caution": "Some of these results are doubtful; see the notes after them.", "values": {"stable_charges": null, "transition_levels": null, "formation_energy_with_fermi_level_at_valence_band_top_eV": null, "formation_energy_with_fermi_level_in_mid_gap_eV": null}, "structure": {"cell": {"a": 5.035, "c": 11.265}, "sites": [["Al", "3a", 0.4576, 0, "1/3"], ["As", "3b", 0.4557, 0, "5/6"], ["O", "6c", 0.1087, 0.7019, 0.2809], ["O", "6c", 0.1178, 0.7138, 0.7866]], "relaxed_in": "r²SCAN", "starting_structure": "a measured one from the Crystallography Open Database"}, "ground_state": {"method": "r²SCAN", "program": "our DFT code", "energy_above_hull_meV_per_atom": 0, "magnetic_order": "none"}, "notes_on_the_results": {"notes": ["The band edges are HSE06's, by our DFT code, 6.3 eV apart. Aligned by the mean electrostatic potential, HSE06's valence-band top lies 0.87 eV below r²SCAN's, and its conduction-band bottom 0.40 eV above r²SCAN's, whose gap is 5.01 eV with the supercell's settings. Unless it is said below, a deep level stays put while those edges move, so its depth changes by that edge's shift.", "The defect's levels aren't settled, since at a charge of −3 the whole cell rearranged. Started from the same rearrangement, the perfect supercell gains nothing that matters in PBEsol, so the rearrangement is the defect's own, and reaches too far for this cell.", "The study goes on without counting those runs of the defect, so none of the numbers below is settled. As the Fermi level rises through the gap, the defect's charge goes from +3 to +1, then 0, then −1, then −2. (+3/+1) lies 1.78 eV above the valence-band top and 4.50 eV below the conduction-band bottom. It takes more than one electron at once (negative U), and there the charge +2 lies 0.35 eV higher. (+1/0) lies 4.55 eV above the valence-band top and 1.73 eV below the conduction-band bottom. (0/−1) lies 4.72 eV above the valence-band top and 1.57 eV below the conduction-band bottom. (−1/−2) lies 5.65 eV above the valence-band top and 0.63 eV below the conduction-band bottom.", "At a charge of +3, it has 3 O at 1.80 to 2.02 Å, and one Al atom has moved 1.6 Å away from it. At a charge of +1, it has 2 O at 1.69 to 1.82 Å, and 2 O atoms have moved 1.3 to 1.5 Å off their sites. At a charge of 0, with one unpaired electron and 85% of the atoms' spin on one As and three O, it has 3 O at 1.73 to 1.91 Å, and 2 O atoms have moved 1.4 to 1.7 Å off their sites. At a charge of −1, it has 1 O at 1.71 Å, and 2 O atoms have moved 1.4 to 1.8 Å off their sites. At a charge of −2, with one unpaired electron and 77% of the atoms' spin on two O and three As, it has 2 O at 1.75 Å, and one O atom has moved 1.5 Å off its site.", "Formation energy, not settled: 3.26 eV with the Fermi level in mid-gap (−3.45 eV at the valence-band top and 2.48 eV at the conduction-band bottom), under the conditions of growth that favour the defect most, with a chemical potential, counted from the element at 0 K, of −0.80 eV for As, in equilibrium with solid As₂O₃ from the Materials Project and solid AlAsO₃ from Alexandria. Under the conditions that favour it least, it costs 1.23 eV more. Where the energy is below zero, the defect would form until it had moved the Fermi level.", "At a charge of +3 the defect can capture an electron from the conduction-band bottom, which frees 4.15 eV. Its luminescence isn't settled, since its levels aren't, so these numbers are only for information. The atoms then move, by 6.5 amu^½ Å in mass-weighted distance, and give 2.12 eV to phonons, so the emission peaks at 2.03 eV. Of that relaxation, 0.36 eV is the correction for the cell's size, mostly for the ions' polarisation beyond it. The motion and its forces are only those within the cell. By the forces that set off that motion, the phonons' mean energy is 32 meV, and so the Huang–Rhys factor is 66. That makes the band 0.61 eV wide at half its height in the cold, and 0.83 eV at 300 K. The two states' parabolas cross 0.49 eV up, which is the classical barrier to capture without light. Any error in HSE06's gap passes into these energies. This capture is at the level (+3/+2), 2.13 eV above the valence-band top and 4.15 eV below the conduction-band bottom. That isn't among the levels above, since the state at a charge of +2 misses being stable by 0.35 eV where it comes nearest. In that state, with one unpaired electron and 78% of the atoms' spin on one As and two O, it has 3 O at 1.79 to 1.98 Å, and one Al atom has moved 1.6 Å away from it.", "At a charge of −2 and −3 at least one starting structure didn't settle, or rearranged the whole cell, and is left out.", "These further numbers aren't settled. Another state at a charge of −3 isn't counted, since the whole cell rearranged. If it is counted, then by r²SCAN's own states, at +3, +2, +1, 0, −1, −2 and −3, the uncounted state at a charge of −3 misses being stable by 0.06 eV."]}, "run_times": {"this_property": ["Our DFT code, r²SCAN single point (18 atoms, 50 k-points): 6 s on 4 vCPUs (Intel Xeon).", "Our DFT code, HSE06 single point with band energies (18 atoms, 36 k-points, bands at 1 k-point): 31 s on 16 vCPUs (Intel Xeon).", "Our DFT code, r²SCAN single point with band energies (18 atoms, 72 k-points, bands at 4 k-points): 9 s on 4 vCPUs (Intel Xeon).", "Our DFT code, r²SCAN DFPT Γ-point phonons, permittivity and Born charges with their ground state (18 atoms, 50 k-points, 72-point k-mesh for the field's response in a reduced basis): 7.9 min on 16 vCPUs (Intel Xeon).", "pydefect, finite-size charge corrections, 32 runs: 2 to 4 s each on 4 vCPUs, summing to 84 s.", "Its runs, timed or not, include those on the perfect crystal, and any on an element, but not those behind its hull of competing phases."]}}